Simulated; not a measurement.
{"series": "Permittivity and gap: rutile TiO₂ with n times 1 Lu for Ti and 1 F for O, in the lowest arrangement found, stress-free", "what_changes": "the share", "about": "These values are gathered from the members' own records, and the series may have further members that aren't given here. A pair of members is compared in the methods that have both. The methods disagree on it if two put it in opposite orders, each by more than any stated margin, and it's otherwise too close to tell if one is within that margin. Signs are counted likewise. A percentage is null where the mean size is within the margin. Agreement between methods doesn't show that they're right.", "quantities": [{"quantity": "1000 over the mean static permittivity", "methods_and_checks": [{"for": ["n = 0"], "about": "DFT in VASP at 0 K, in small ordered cells, from structures that the learned potential PET-MAD proposed. Each functional has its own relaxations. A ferroelectric cell's permittivity is that of one frozen domain. So a dopant or strain that makes it more polar can lower it here, and yet raise it at room temperature, by bringing the Curie point nearer. No such permittivity has a check against measurements. Of the checks against measurements that bear on such cells, r²SCAN+rVV10 passed 1 and missed 2, as the members' records say. Undoped rutile TiO₂ is much too soft here. Its permittivity in r²SCAN+rVV10 is about 270 along a and 440 along c, against a measured 90 and 167 at room temperature, and 115 and 251 at 4 K (Samara and Peercy). So it probably turns polar too readily with strain or dopants. In PBEsol even the stress-free crystal distorts, by its vibration at (½, ½, ¼), which the real one doesn't."}, {"for": ["n = 1 in 16 formula units, Ti₁₅LuO₃₁F", "n = 1 in 8 formula units, Ti₇LuO₁₅F"], "about": "DFT in VASP at 0 K, in small ordered cells, from structures that the learned potential PET-MAD proposed. Each functional has its own relaxations. A ferroelectric cell's permittivity is that of one frozen domain. So a dopant or strain that makes it more polar can lower it here, and yet raise it at room temperature, by bringing the Curie point nearer. No such permittivity has a check against measurements. Of the checks against measurements that bear on such cells, r²SCAN+rVV10 passed 1 and missed 3, as the members' records say. It missed the check of changes with doping and alloying. A doped cell is one arrangement in one shape of cell, either of which can decide the sign of a change. Undoped rutile TiO₂ is much too soft here. Its permittivity in r²SCAN+rVV10 is about 270 along a and 440 along c, against a measured 90 and 167 at room temperature, and 115 and 251 at 4 K (Samara and Peercy). So it probably turns polar too readily with strain or dopants. In PBEsol even the stress-free crystal distorts, by its vibration at (½, ½, ¼), which the real one doesn't."}], "members": [{"member": "n = 0", "note": "Its own record lists a doubt.", "r²SCAN+rVV10": 3.1, "PBEsol": 2.1, "LDA": 4.1}, {"member": "n = 1 in 16 formula units, Ti₁₅LuO₃₁F", "note": "By formal charges, its ions' shifts give a polarisation in µC/cm² of 3.2 in r²SCAN+rVV10, 5.6 in PBEsol and 2.7 in the LDA. Its own record lists a doubt.", "r²SCAN+rVV10": 1.8, "PBEsol": 0.9, "LDA": 2.4}, {"member": "n = 1 in 8 formula units, Ti₇LuO₁₅F", "note": "By formal charges, its ions' shifts give a polarisation in µC/cm² of 5.5 in r²SCAN+rVV10, 5.6 in PBEsol and 6.3 in the LDA.", "r²SCAN+rVV10": 11.0, "PBEsol": 10.3, "LDA": 11.6}], "agreement": {"margin": 0.4, "all methods": {"on_each_member's_sign": {"agree": 3, "disagree": 0}, "on_each_pair's_order": {"agree": 3, "disagree": 0}}, "PBEsol against r²SCAN+rVV10": {"on_each_member's_sign": {"agree": 3, "disagree": 0}, "on_each_pair's_order": {"agree": 3, "disagree": 0}, "mean_difference": -0.867, "mean_absolute_difference_as_percent_of_the_mean_size": 16.4, "mean_absolute_difference_in_changes_between_members_as_percent_of_their_mean_size": 3.3}, "LDA against r²SCAN+rVV10": {"on_each_member's_sign": {"agree": 3, "disagree": 0}, "on_each_pair's_order": {"agree": 3, "disagree": 0}, "mean_difference": 0.733, "mean_absolute_difference_as_percent_of_the_mean_size": 13.8, "mean_absolute_difference_in_changes_between_members_as_percent_of_their_mean_size": 4.3}}}, {"quantity": "the permittivity between fields of ±1 MV/cm along the most polarisable axis", "methods_and_checks": [{"for": ["n = 0"], "about": "DFT in VASP at 0 K, in small ordered cells, from structures that the learned potential PET-MAD proposed. Each functional has its own relaxations. Of the checks against measurements that bear on such cells, r²SCAN+rVV10 passed none and missed 1, as the members' records say."}, {"for": ["n = 1 in 16 formula units, Ti₁₅LuO₃₁F", "n = 1 in 8 formula units, Ti₇LuO₁₅F"], "about": "DFT in VASP at 0 K, in small ordered cells, from structures that the learned potential PET-MAD proposed. Each functional has its own relaxations. Of the checks against measurements that bear on such cells, r²SCAN+rVV10 passed none and missed 1, as the members' records say. A doped cell is one arrangement in one shape of cell, either of which can decide the sign of a change."}], "members": [{"member": "n = 0", "note": "Its own record lists a doubt.", "r²SCAN+rVV10": 304.0, "PBEsol": 415.0, "LDA": 272.0}, {"member": "n = 1 in 16 formula units, Ti₁₅LuO₃₁F", "note": "The field switches it in PBEsol. Its own record lists a doubt.", "r²SCAN+rVV10": 314.0, "PBEsol": 389.0, "LDA": 278.0}, {"member": "n = 1 in 8 formula units, Ti₇LuO₁₅F", "r²SCAN+rVV10": 94.0, "PBEsol": 97.4, "LDA": 90.0}], "agreement": {"margin": 8.3, "all methods": {"on_each_member's_sign": {"agree": 3, "disagree": 0}, "on_each_pair's_order": {"agree": 2, "disagree": 1}}, "PBEsol against r²SCAN+rVV10": {"on_each_member's_sign": {"agree": 3, "disagree": 0}, "on_each_pair's_order": {"agree": 2, "disagree": 1}, "mean_difference": 63.1, "mean_absolute_difference_as_percent_of_the_mean_size": 26.6, "mean_absolute_difference_in_changes_between_members_as_percent_of_their_mean_size": 48.9}, "LDA against r²SCAN+rVV10": {"on_each_member's_sign": {"agree": 3, "disagree": 0}, "on_each_pair's_order": {"agree": 2, "disagree": 0, "too_close_to_tell": 1}, "mean_difference": -24.0, "mean_absolute_difference_as_percent_of_the_mean_size": 10.1, "mean_absolute_difference_in_changes_between_members_as_percent_of_their_mean_size": 14.5}}}, {"quantity": "the gap, in eV", "methods_and_checks": [{"for": ["n = 0"], "about": "DFT in VASP at 0 K, in small ordered cells, from structures that the learned potential PET-MAD proposed. Each functional has its own relaxations, but for the hybrids and any G₀W₀, which are on the r²SCAN+rVV10 structures. Of the checks against measurements that bear on such cells, HSE06 passed 1 and missed none, as the members' records say."}, {"for": ["n = 1 in 16 formula units, Ti₁₅LuO₃₁F", "n = 1 in 8 formula units, Ti₇LuO₁₅F"], "about": "DFT in VASP at 0 K, in small ordered cells, from structures that the learned potential PET-MAD proposed. Each functional has its own relaxations, but for the hybrids and any G₀W₀, which are on the r²SCAN+rVV10 structures. Of the checks against measurements that bear on such cells, HSE06 passed 1 and missed none, as the members' records say. A doped cell is one arrangement in one shape of cell, either of which can decide the sign of a change."}], "members": [{"member": "n = 0", "note": "Its own record lists a doubt.", "r²SCAN+rVV10": 2.21, "PBEsol": 1.87, "LDA": 1.84, "HSE06": 3.4, "dielectric-dependent hybrid": 3.0, "G₀W₀": 3.56}, {"member": "n = 1 in 16 formula units, Ti₁₅LuO₃₁F", "note": "Its own record lists a doubt.", "r²SCAN+rVV10": 2.3, "PBEsol": 1.96, "LDA": 1.91, "HSE06": 3.49, "dielectric-dependent hybrid": 3.18}, {"member": "n = 1 in 8 formula units, Ti₇LuO₁₅F", "r²SCAN+rVV10": 2.46, "PBEsol": 2.11, "LDA": 2.05, "HSE06": 3.69, "dielectric-dependent hybrid": 3.49}], "agreement": {"margin": 0.02, "all methods": {"on_each_member's_sign": {"agree": 3, "disagree": 0}, "on_each_pair's_order": {"agree": 3, "disagree": 0}}, "PBEsol against r²SCAN+rVV10": {"on_each_member's_sign": {"agree": 3, "disagree": 0}, "on_each_pair's_order": {"agree": 3, "disagree": 0}, "mean_difference": -0.343, "mean_absolute_difference_as_percent_of_the_mean_size": 14.8, "mean_absolute_difference_in_changes_between_members_as_percent_of_their_mean_size": 4.0}, "LDA against r²SCAN+rVV10": {"on_each_member's_sign": {"agree": 3, "disagree": 0}, "on_each_pair's_order": {"agree": 3, "disagree": 0}, "mean_difference": -0.39, "mean_absolute_difference_as_percent_of_the_mean_size": 16.8, "mean_absolute_difference_in_changes_between_members_as_percent_of_their_mean_size": 16.0}, "HSE06 against r²SCAN+rVV10": {"on_each_member's_sign": {"agree": 3, "disagree": 0}, "on_each_pair's_order": {"agree": 3, "disagree": 0}, "mean_difference": 1.2, "mean_absolute_difference_as_percent_of_the_mean_size": 51.8, "mean_absolute_difference_in_changes_between_members_as_percent_of_their_mean_size": 16.0}, "dielectric-dependent hybrid against r²SCAN+rVV10": {"on_each_member's_sign": {"agree": 3, "disagree": 0}, "on_each_pair's_order": {"agree": 3, "disagree": 0}, "mean_difference": 0.9, "mean_absolute_difference_as_percent_of_the_mean_size": 38.7, "mean_absolute_difference_in_changes_between_members_as_percent_of_their_mean_size": 96.0}}}]}